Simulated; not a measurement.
{"formula": "Mg3CdCl8", "space_group": "R-3m", "property": "electric field gradients and quadrupole couplings", "method": {"name": "r²SCAN+rVV10", "program": "dft", "known_error": "In our tests on 74 crystals, 83 quadrupole couplings of various elements lay typically 10% from the measured ones, and within 25% four times in five, though small ones can be far off."}, "notes": ["The gradients are for atoms at rest. Vzz is the tensor's principal value of largest size. A coupling is the size of eQVzz/h, for the isotope's tabulated quadrupole moment Q (Stone, IAEA, INDC(NDS)-0833, 2021). A site's number counts its element's sites in the structure's order.", "The remaining notes are on the crystal's structure and ground state.", "The gap of a halide in r²SCAN+rVV10 is typically 25 to 35% too narrow, by our tests."], "structure": {"cell": {"a": 7.364, "c": 17.52}, "sites": [["Mg", "9d", 0.5, 0, 0.5], ["Cd", "3b", 0, 0, 0.5], ["Cl", "6c", 0, 0, 0.2446], ["Cl", "18h", 0.1601, 0.8399, 0.0873]], "relaxed_in": "r²SCAN+rVV10", "starting_structure": "a calculated one from the Alexandria database"}, "values": {"sites": {"Mg": {"Vzz_1e21_V_per_m2": 0.31, "asymmetry": 0.58, "isotope": "25Mg", "quadrupole_coupling_size_MHz": 1.49, "highest_NQR_line_MHz": 0.421}, "Cd": {"Vzz_1e21_V_per_m2": 2.35, "asymmetry": 0.0}, "Cl1": {"Vzz_1e21_V_per_m2": -2.99, "asymmetry": 0.0, "Vzz_axis": "along c", "isotope": "35Cl", "quadrupole_coupling_size_MHz": 5.91, "highest_NQR_line_MHz": 2.95}, "Cl2": {"Vzz_1e21_V_per_m2": -2.77, "asymmetry": 0.47, "Vzz_axis": "at 50° to its shortest bond (to Mg)", "isotope": "35Cl", "quadrupole_coupling_size_MHz": 5.48, "highest_NQR_line_MHz": 2.84}}}, "ground_state": {"method": "r²SCAN+rVV10", "program": "dft", "energy_above_hull_meV_per_atom": 8, "magnetic_order": "none"}, "notes_on_the_results": {"notes": ["By Löwdin's projections, Cl1's p orbital along the axis of Vzz holds 1.94 electrons, and the two across it 1.90 each on average; Cl2's p orbital along the axis of Vzz holds 1.93 electrons, and the two across it 1.89 each on average. These counts move charge from anions to cations, so they compare only between sites with like neighbours, and to about 0.03 electron. In our tests an imbalance of under 0.2 electron followed the gradient poorly.", "The remaining notes are on the crystal's structure and ground state.", "The crystal's relaxation began in space group C2/m with 12 atoms in the primitive cell, and ended within 0.03 Å of the higher symmetry of space group R-3m."]}, "run_times": {"this_property": ["r²SCAN+rVV10 single point with electric field gradients (12 atoms, 5×5×5 k-mesh): 5 s on 16 vCPUs (AMD EPYC).", "r²SCAN+rVV10 single point (12 atoms, 5×5×5 k-mesh): 8 s on 16 vCPUs (Intel Xeon).", "Together these used 3.5 vCPU-minutes."]}}